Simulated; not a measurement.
{"material": "A free film of polar orthorhombic (Pmn2₁) HfO2 with (101) faces, 6 layers of cations thick, at its crystal's own lattice, bare", "series": ["A free film of HfO2, about 1.5 nm thick, at its crystal's own lattice, bare. What changes is the phase and its face.", "A free film of HfO2 with faces that come from the fluorite cube's {100}, 6 layers of cations thick, at its crystal's own lattice, bare. What changes is the phase and its face.", "A free film of polar orthorhombic (Pmn2₁) HfO2 with (101) faces, at its crystal's own lattice, bare. What changes is the thickness.", "A free film of polar orthorhombic (Pmn2₁) HfO2 with (101) faces, 6 layers of cations thick, at its crystal's own lattice. What changes is what cancels the polarisation's bound charge.", "A free film of polar orthorhombic (Pmn2₁) HfO2 with (101) faces, 6 layers of cations thick, at its crystal's own lattice, with both faces ended alike. What changes is the ending."], "method": "Plane-wave PAW DFT in VASP 6.6.1, with static nuclei and a 600 eV cutoff, on a neutral periodic film of Hf12O24 with 14 Å of vacuum and a dipole correction. It was cut from the crystal's r²SCAN+rVV10 structure (indexed on a cell of 3.406, 5.131 and 3.787 Å at 90.0°, 90.0° and 90.0°), with a face of 5.093 × 5.131 Å at 90.0°. Energies are on a 2×2 k-mesh that is shifted off Γ. Levels are on a 2×2 one with Γ, which can miss a band's edge, and so are HSE06's energies, as differences from r²SCAN+rVV10's. One-shot HSE06 is HSE06's energy and levels on r²SCAN+rVV10's orbitals, without self-consistency. There is no vibrational energy, substrate or electrode. The learned potential PET-MAD, with an electrostatic term of ours, relaxed 329 arrangements of a face on 1 cut between the layers of cations, with the inside held, and then 46 whole films. With its steps, r²SCAN+rVV10 relaxed 2 structures, and this is the lowest. The others ended +1.75 eV from it. One that only DFT keeps may have little or no barrier against leaving its phase. No larger cell was searched, and no other phase unless the film fell into it. Every atom was free, with no symmetry. The other functionals' values are single points on that structure and on its crystal's. Quantum ESPRESSO's are from its version 7.5, on PseudoDojo's norm-conserving files at 90 Ry. By our own marks, a film keeps its phase if at most a twentieth of its middle layers' bonds break, as few are new, and as vectors they lie within 0.35 Å of the crystal's on average. A bond that moves by over 1.2 Å counts as broken.", "known_errors": ["r²SCAN+rVV10's bare surface energies, as means over Wulff shapes, against 17 measured on oxides, nearly all by calorimetry on powders: 28% off on average (our mark is 25%), and 7 are too large in size; the changes between them are 79% off (mark 50%), and 37 of 49 go the right way. This missed our marks. The measurements disagree too: monoclinic ZrO2 has 3.45 J/m² by its heat of solution (Radha et al., 2009), and 1.93 by that of adsorbing water (Drazin and Castro, 2015).", "r²SCAN+rVV10's shifts of the outer atoms, against 18 from diffraction on TiO2, Al2O3, MgO and ZnO: 64% off on average (our mark is 40%), and 12 are too large in size; 16 of 18 have the right sign. This missed our marks.", "The crystals' ionisation energies in HSE06, one-shot or self-consistent, against 9 from photoemission on oxides and GaN: 7% off on average (our mark is 10%), and 3 are too large in size; the changes between them are 71% off (mark 50%), and 24 of 27 go the right way. This missed our marks.", "A search with twice the effort, from another seed, found a lower form, by over 0.02 J/m², in 0 of 40 bare films that keep their phase. The largest gain was 0.00 J/m², or 0% of their mean surface energy.", "The records give the forms so found, but a film with no such start may have missed as much.", "In PBEsol, Quantum ESPRESSO's energies for each area differ from VASP's by 1.1% on average, in 82 of our bare films.", "On average over the 348 of our bare HfO2 films that had both, one-shot HSE06 differs from self-consistent HSE06 by 0.3% in the energy for each area, +0.05 eV (+0.6%) in the ionisation energy and +0.13 eV (+2.5%) in the gap.", "Another code, our DFT code, with its own PAW files, puts the polar, antipolar and tetragonal crystals' r²SCAN+rVV10 energies over the monoclinic's within 2.1 meV per cation of VASP's, and within 3.5%."], "doubts": ["Some of these results are doubtful; see the notes after them."], "thickness_at_the_crystal's_density_nm": 1.52, "r²SCAN+rVV10_phase": "Of the 42 bonds that its middle has as cut, it has broken 8, and it has made 4 new. As vectors they lie 0.69 Å from the crystal's. The coordination there is 6.6. So it has left its phase, as it was cut. Of the compound's crystals that we calculated, each turned and strained to fit, the nearest to its middle is monoclinic (P2₁/c), with the atoms a root-mean-square 0.16 Å off, and the next is non-polar orthorhombic (Pbcn), at 0.34 Å. That is no close fit.", "energies": {"about": "The film's energy over that of its crystal, for the area of its two faces, so it's their mean.", "excess_energy_J_per_m2": {"r²SCAN+rVV10": 1.624, "r²SCAN": 1.304, "PBEsol": 1.276, "LDA": 1.608, "one-shot HSE06": 1.106, "HSE06": 1.104, "PBEsol in Quantum ESPRESSO": 1.25, "spread_as_percent_of_the_main_value": 32}, "the_compound's_usual_phase": "monoclinic (P2₁/c)", "the_film's_energy_over_that_phase's_crystal_meV_per_cation": {"r²SCAN+rVV10": 551.4, "r²SCAN": 479.6, "PBEsol": 462.1, "LDA": 538.1, "one-shot HSE06": 437.0, "HSE06": 435.6}, "its_own_crystal's_part_of_that_meV_per_cation": {"r²SCAN+rVV10": 109.9, "r²SCAN": 125.0, "PBEsol": 115.1, "LDA": 101.0, "one-shot HSE06": 136.2, "HSE06": 135.6}}, "r²SCAN+rVV10_stress": {"about": "The film's stress beyond its crystal's, as the mean of its two faces. It's positive where a face would shrink, and x is along the cell's first axis.", "excess_stress_N_per_m": {"xx": 1.71, "yy": 3.7, "xy": 5.75}}, "r²SCAN+rVV10_polarisation": {"the_crystal's_bound_charge_by_formal_charges": "0.66 e on each face of the cell (41 μC/cm²), positive on the top"}, "levels_eV": {"the_top's_vacuum_over_the_bottom's": {"r²SCAN+rVV10": 0.0, "r²SCAN": 0.0, "PBEsol": 0.0, "LDA": 0.0, "HSE06": 0.0}, "about_the_edges": "Against the vacuum beside each face. The film's own edges are its last filled and first empty levels, wherever in the film they lie.", "the_film's_own_edges": {"r²SCAN+rVV10": {"top": {"ionisation_energy": 7.44, "electron_affinity": 3.28}, "bottom": {"ionisation_energy": 7.44, "electron_affinity": 3.28}, "gap": 4.16}, "one-shot HSE06": {"top": {"ionisation_energy": 8.21, "electron_affinity": 2.84}, "bottom": {"ionisation_energy": 8.21, "electron_affinity": 2.84}, "gap": 5.38}, "HSE06": {"top": {"ionisation_energy": 8.16, "electron_affinity": 2.91}, "bottom": {"ionisation_energy": 8.16, "electron_affinity": 2.91}, "gap": 5.25}}}, "r²SCAN+rVV10_structure": {"about": "Coordinations are Hoppe's effective ones, with their weighted bond lengths. An anion's charge is Bader's, with its hydrogens'. A face's anions are those down to 1.2 Å under its outer layer of cations.", "space_group_within_0.05_A": "P-1", "its_cut_leaves_two_like_faces": false, "the_crystal": {"coordination": 6.7, "bond_A": 2.128, "bader_charge_e": 2.66, "anions": ["4 O on 3 cations at 2.09 Å, -1.31 e", "4 O on 4 cations at 2.19 Å, -1.34 e"]}, "layers_of_cations_from_the_top": {"coordination": [4.9, 6.3, 6.6, 6.6, 6.3, 4.9], "bond_A": [2.051, 2.11, 2.117, 2.117, 2.11, 2.051], "bader_charge_e": [2.59, 2.65, 2.65, 2.65, 2.65, 2.59]}, "spacings_between_them_A": [2.644, 2.639, 2.634, 2.639, 2.644], "their_changes_from_the_crystal's_percent": [4.4, 4.2, 4.0, 4.2, 4.4], "each_face's_anions_and_any_foreign_ones_inside": {"top": ["2 O on 2 cations at 2.02 Å, -1.27 e", "1 O on 3 cations at 2.05 Å, -1.28 e", "1 O on 4 cations at 2.23 Å, -1.36 e"], "bottom": ["2 O on 2 cations at 2.02 Å, -1.27 e", "1 O on 3 cations at 2.05 Å, -1.28 e", "1 O on 4 cations at 2.23 Å, -1.36 e"]}, "cell_A": [[5.093, 0.0, 0.0], [0.0, 5.131, 0.0], [0.0, 0.0, 29.2]], "fractional_positions": {"O": "0.8004 0.3041 0.7609; 0.2911 0.8451 0.7513; 0.7977 0.7908 0.7031; 0.3412 0.3874 0.6908; 0.8497 0.3223 0.6725; 0.3945 0.9275 0.6579; 0.8925 0.8542 0.6139; 0.3380 0.4751 0.5968; 0.8307 0.3912 0.5842; 0.2787 0.0124 0.5663; 0.7780 0.9367 0.5241; 0.3330 0.5606 0.5056; 0.8405 0.4742 0.4944; 0.3955 0.0981 0.4759; 0.8948 0.0225 0.4337; 0.3428 0.6436 0.4158; 0.8356 0.5597 0.4032; 0.2810 0.1807 0.3861; 0.7790 0.1072 0.3422; 0.3240 0.7126 0.3275; 0.8324 0.6474 0.3092; 0.3759 0.2441 0.2969; 0.8826 0.1896 0.2488; 0.3732 0.7307 0.2391", "Hf": "0.0469 0.5474 0.7301; 0.5561 0.0792 0.7220; 0.6271 0.6112 0.6420; 0.1289 0.1662 0.6289; 0.0448 0.6934 0.5522; 0.5459 0.2549 0.5380; 0.6277 0.7799 0.4620; 0.1287 0.3414 0.4478; 0.0447 0.8686 0.3711; 0.5464 0.4236 0.3580; 0.6175 0.9556 0.2780; 0.1267 0.4874 0.2699"}}, "notes_on_the_results": {"doubts": ["This film has left the phase that it was cut from, so its values are those of what it became, and its energy for each area isn't that phase's surface energy. "]}, "run_times": ["a search of the faces with the learned potential PET-MAD, 2 runs (36 atoms): 323 to 720 s each on 16 vCPUs (AMD EPYC).", "a film's PBEsol single point in Quantum ESPRESSO (36 atoms): 376 s on 16 vCPUs (AMD EPYC).", "a crystal's PBEsol single point in Quantum ESPRESSO (12 atoms): 62 s on 8 vCPUs (Intel Xeon)."]}